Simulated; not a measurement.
{"formula": "GaAlSb2", "space_group": "P-4m2", "property": "a dopant's or impurity's charge states, levels and formation energy", "of": {"defect": "Pb on Ga's site"}, "series": ["Guests on Ga's site in GaAlSb2 (P-4m2)", "Pb on Ga's site in different crystals"], "results": {"r²SCAN+rVV10": {"method": {"name": "r²SCAN+rVV10 supercell at one k-point, searched from several starting structures in PBEsol, corrected for its size, and set against HSE06's band edges", "program": "VASP 6.6.1 for the supercells and the alignment of the band edges, and our DFT code for the host's permittivities, gap in HSE06 and competing phases, with our own scripts for the search, the relaxations and the size correction", "known_error": "As it's run here, 16 levels of single donors were 0.12 eV from measured ones on average, or 39% of their mean depth. It gave no value for 4 more, which may be the harder ones. The tests of the method as it's run here weren't blind: the calculation, and our rules for which values count, were refined after results on those cases had been seen, though nothing was fitted to them. With earlier builds and no larger supercell, a blind test missed our pass mark on 20 donors, whose depths were 0.15 eV from measured ones on average (75% of the mean depth). Formation energies were checked only for 8 interstitial 3d metals in Si, and were 0.43 eV (16%) from measured ones on average, and mostly too low.", "formation_energies": "They are VASP's, all raised by 0.01 eV, which is our DFT code's difference from it on single points at a charge of +1, each with its own elements. That is because VASP's PAW files here are lighter."}, "values": {"host_band_gap_in_HSE06_eV": 1.09, "stable_charges": [1, 0], "transition_levels": [{"charges": "+1/0", "above_valence_band_eV": 0.87, "below_conduction_band_eV": 0.22}], "formation_energy_with_fermi_level_at_valence_band_top_eV": {"+1": 0.24, "0": 1.11, "-1": 2.27}, "formation_energy_with_fermi_level_in_mid_gap_eV": 0.79, "growth_for_these_energies": {"favours_the_defect": "most", "chemical_potentials_from_elements_at_0_K_eV": {"Pb": -0.07, "Ga": -0.41}, "in_equilibrium_with": ["elemental Sb", "solid Pb₃Sb₂ from Alexandria", "solid GaSb from the Materials Project"]}, "unpaired_electrons": {"+1": 0, "0": 1}}, "bader_charges": {"method": "Bader's partition of r²SCAN+rVV10's density in our DFT code, on VASP's structures and spins, in units of e. They are usually much smaller than formal charges.", "by_the_cell's_charge": {"+1": {"guest": 0.26, "atom_that_it_replaces": 0.4, "nearest_neighbours": [{"element": "Sb", "count": 4, "mean_charge": -1.0, "in_the_perfect_crystal": -1.12}]}, "0": {"guest": 0.3, "atom_that_it_replaces": 0.4, "nearest_neighbours": [{"element": "Sb", "count": 4, "mean_charge": -1.12, "in_the_perfect_crystal": -1.12}]}}}, "second_code": {"method": "Our DFT code repeated the stable states in r²SCAN+rVV10 as single points on VASP's structures and spins, with its own PAW files and its own energies of the elements. It then searched each for a lower electronic state, with the spin free and the atoms held. The structures, the band edges, any change in a larger supercell and any hydrogen-like estimate are taken from the first calculation, so those aren't checked.", "levels_above_valence_band": {"(+1/0)": {"VASP_eV": 0.87, "dft_eV": 0.88, "difference_as_percent_of_the_gap": 0.5}}, "formation_energy_from_the_elements_in_mid_gap": {"VASP_eV": 1.12, "dft_eV": 1.13, "difference_as_percent": 0.9}, "search_by_charge": {"+1": "It found no state more than 0.05 eV lower.", "0": "It found no state more than 0.05 eV lower."}}, "g0w0": {"method": "Our DFT code ran G₀W₀ from r²SCAN, without spin–orbit coupling, on the host's own cell, with a k-mesh of 5×5×3, and on the defect's closed shells, with the supercell's 48 sites and one k-point. A closed shell's quasiparticle gives the level with the atoms held, and our own code corrects that for the cell's size, taking its charge as a point. VASP's energy of the relaxation that follows is added where an electron leaves, and subtracted where one arrives. A level that takes several electrons at once is the mean of its steps. These levels weren't converged in the cell's size or checked against measurements, and a d or f level can depend strongly on the functional from which G₀W₀ starts.", "levels": {"(+1/0)": {"r²SCAN+rVV10's_level_as_percent_of_HSE06's_gap": 80, "G₀W₀'s_level_above_its_valence_band_eV": 0.91, "as_percent_of_its_gap": 75, "steps": [{"from_charge": 1, "to_charge": 0, "G₀W₀'s_level_with_the_atoms_held_eV": 1.02, "r²SCAN+rVV10's_relaxation_energy_eV": 0.11}]}}}}, "HSE06": {"method": {"name": "HSE06 supercell at one k-point, with the atoms relaxed from where r²SCAN+rVV10 left them after a search in PBEsol, and corrected for its size", "program": "Our DFT code, after the semilocal runs in VASP 6.6.1, with our own scripts for the search, the relaxations and the size correction", "known_error": "As it's run here, 19 levels of single donors were 0.10 eV from measured ones on average, or 32% of their mean depth. It gave no value for 1 more, which may be the harder ones. The tests of the method as it's run here weren't blind: the calculation, and our rules for which values count, were refined after results on those cases had been seen, though nothing was fitted to them. With an earlier build of VASP, no larger supercell and the atoms held, a blind test missed our pass mark on 20 donors, whose depths were 0.13 eV from measured ones on average (59% of the mean depth)."}, "values": {"host_band_gap_eV": 1.09, "stable_charges": [1, 0], "transition_levels": [{"charges": "+1/0", "above_valence_band_eV": 0.9, "below_conduction_band_eV": 0.2}]}}, "DD-RSH-CAM": {"method": {"name": "DD-RSH-CAM supercell at one k-point, with the atoms relaxed from where r²SCAN+rVV10 left them after a search in PBEsol, and corrected for its size", "program": "Our DFT code, after the semilocal runs in VASP 6.6.1, with our own scripts for the search, the relaxations and the size correction", "known_error": "As it's run here, 20 levels of single donors were 0.15 eV from measured ones on average, or 50% of their mean depth, and mostly too deep. The tests of the method as it's run here weren't blind: the calculation, and our rules for which values count, were refined after results on those cases had been seen, though nothing was fitted to them. With an earlier build of VASP, no larger supercell and the atoms held, a blind test missed our pass mark on 17 donors, whose depths were 0.19 eV from measured ones on average (79% of the mean depth)."}, "values": {"host_band_gap_eV": 1.16, "stable_charges": [1, 0, -1], "transition_levels": [{"charges": "+1/0", "above_valence_band_eV": 0.92, "below_conduction_band_eV": 0.24}, {"charges": "0/-1", "above_valence_band_eV": 1.11, "below_conduction_band_eV": 0.05}], "capture_of_a_carrier": {"charge_before": 0, "captures": "hole", "zero_phonon_line_eV": 0.92, "relaxation_energy_eV": 0.11, "mean_phonon_energy_meV": 22, "huang_rhys_factor": 5.2, "classical_barrier_to_nonradiative_capture_eV": 1.43, "emission_peak_if_radiative_eV": 0.81, "emission_width_at_300_K_eV": 0.19}}}}, "formation_energy_from_the_elements_in_mid_gap": {"about": "The guest comes from its element at 0 K, and any atom that it replaces returns to its own, so no compound limits their chemical potentials. The Fermi level is in the middle of HSE06's gap, and each method has its own lowest charge there. The elements have r²SCAN's structures and magnetic orders in each method, but for weak moments and moves worth under 0.05 eV, and any change that r²SCAN found in a larger supercell is added in each. Unless it's noted otherwise, the r²SCAN and rev-vdW-DF2 values are VASP's, shifted by our DFT code's difference from it on single points in r²SCAN. The HSE06 value comes from the same code and supercells as its levels, with no dispersion forces. The rev-vdW-DF2 value comes from single points in VASP on r²SCAN's structures and spins, at each charge within 0.5 eV of the lowest in r²SCAN. HSE06's and rev-vdW-DF2's formation energies haven't been checked against measurements.", "r²SCAN+rVV10": {"program": "VASP, shifted towards our DFT code", "charge": 1, "energy_eV": 1.13}, "HSE06": {"program": "our DFT code", "charge": 1, "energy_eV": 1.28, "by_charge_with_fermi_level_at_valence_band_top_eV": {"+1": 0.74, "0": 1.63}}, "rev-vdW-DF2": {"program": "VASP, shifted towards our DFT code", "charge": 1, "energy_eV": 1.27}, "agreement": {"on_the_sign": "they agree", "spread_eV": 0.15, "spread_as_percent_of_the_mean_size": 12}}, "explaining_quantities": {"about": "These are for the first supercell, and the charges that came out stable, except those whose energy is only an estimate. Each functional relaxes from the last one's structure, and stops once it's predicted to gain under 8 meV more (16 in r²SCAN, after its first step), so distances may be a few hundredths of an Å off its own minimum, or still the last one's. One k-point can split bonds that should be equal, by as much as 6% for a soft centre in a narrow gap, and so a splitting of that size doesn't show a real distortion. A guest's move off its site may be false too. Orbitals are Kohn–Sham ones at the supercell's one k-point, which misses the band edges, and count from that functional's own valence-band top with no correction for the cell's charge, so they aren't transition levels. The nearest atoms needn't all be bonded.", "host_band_edges_on_r²SCAN+rVV10's_structure_with_the_mean_potentials_aligned": {"r²SCAN+rVV10": {"valence_band_top_eV": 0.0, "conduction_band_bottom_eV": 0.73}, "HSE06": {"valence_band_top_eV": -0.23, "conduction_band_bottom_eV": 0.86}}, "host_static_permittivity_in_r²SCAN_principal_values": [13.6, 13.6, 13.6], "r²SCAN+rVV10": {"moments_and_shares": "within VASP's atomic spheres", "nearest_atoms_of_the_replaced_atom_Å": {"Sb": [2.65, 2.65, 2.65, 2.65]}, "by_charge": {"+1": {"no_atom_moved_in_this_functional": true, "nearest_atoms_Å": {"Sb": [2.87, 2.87, 2.87, 2.87]}, "guest_off_its_site_Å": 0.03, "largest_move_of_a_host_atom_Å": 0.23, "the_cell's_moment_μB": 0, "highest_filled_orbital": {"eV": -0.21, "percent_on_the_guest": 1}, "lowest_empty_orbital": {"eV": 0.82, "percent_on_the_guest": 23}}, "0": {"no_atom_moved_in_this_functional": true, "nearest_atoms_Å": {"Sb": [2.92, 2.92, 2.93, 2.94]}, "guest_off_its_site_Å": 0.11, "largest_move_of_a_host_atom_Å": 0.36, "the_cell's_moment_μB": 1, "moment_on_the_guest_μB": 0.07, "highest_filled_orbital": {"eV": 0.67, "percent_on_the_guest": 22}, "lowest_empty_orbital": {"eV": 0.95, "percent_on_the_guest": 21}}}}, "HSE06": {"moments_and_shares": "Hirshfeld's and Voronoi's, in our DFT code", "nearest_atoms_of_the_replaced_atom_Å": {"Sb": [2.65, 2.65, 2.66, 2.66]}, "by_charge": {"+1": {"nearest_atoms_Å": {"Sb": [2.84, 2.84, 2.86, 2.86]}, "guest_off_its_site_Å": 0.02, "largest_move_of_a_host_atom_Å": 0.21, "the_cell's_moment_μB": 0, "highest_filled_orbital": {"eV": -0.25, "percent_on_the_guest": 1}, "lowest_empty_orbital": {"eV": 1.21, "percent_on_the_guest": 12}}, "0": {"no_atom_moved_in_this_functional": true, "nearest_atoms_Å": {"Sb": [2.92, 2.93, 2.93, 2.94]}, "guest_off_its_site_Å": 0.11, "largest_move_of_a_host_atom_Å": 0.36, "the_cell's_moment_μB": 1, "moment_on_the_guest_μB": 0.08, "highest_filled_orbital": {"eV": 0.79, "percent_on_the_guest": 11}, "lowest_empty_orbital": {"eV": 1.27, "percent_on_the_guest": 11}}}}, "DD-RSH-CAM": {"moments_and_shares": "Hirshfeld's and Voronoi's, in our DFT code", "nearest_atoms_of_the_replaced_atom_Å": {"Sb": [2.66, 2.66, 2.66, 2.66]}, "by_charge": {"+1": {"nearest_atoms_Å": {"Sb": [2.84, 2.84, 2.85, 2.86]}, "guest_off_its_site_Å": 0.02, "largest_move_of_a_host_atom_Å": 0.2, "the_cell's_moment_μB": 0, "highest_filled_orbital": {"eV": -0.24, "percent_on_the_guest": 1}, "lowest_empty_orbital": {"eV": 1.26, "percent_on_the_guest": 11}}, "0": {"nearest_atoms_Å": {"Sb": [2.91, 2.91, 2.91, 2.92]}, "guest_off_its_site_Å": 0.1, "largest_move_of_a_host_atom_Å": 0.34, "the_cell's_moment_μB": 1, "moment_on_the_guest_μB": 0.09, "highest_filled_orbital": {"eV": 0.82, "percent_on_the_guest": 11}, "lowest_empty_orbital": {"eV": 1.33, "percent_on_the_guest": 10}}, "-1": {"nearest_atoms_Å": {"Sb": [2.97, 2.97, 2.98, 3.18]}, "guest_off_its_site_Å": 0.6, "largest_move_of_a_host_atom_Å": 1.09, "the_cell's_moment_μB": 0, "highest_filled_orbital": {"eV": 0.53, "percent_on_the_guest": 8}, "lowest_empty_orbital": {"eV": 1.82, "percent_on_the_guest": 2}}}}}, "structure": {"host": {"relaxed_in": "r²SCAN+rVV10", "relaxed_by": "our DFT code", "cell": {"a": 4.338, "c": 6.129}, "sites": [["Ga", "1a", 0, 0, 0], ["Al", "1c", 0.5, 0.5, 0.5], ["Sb", "2g", 0, 0.5, 0.2487]], "starting_structure": "an ordered model of a disordered alloy, made by putting other elements into a structure from the Materials Project or the Crystallography Open Database and relaxing it with the learned potential PET-OMat"}, "defect_in_r²SCAN+rVV10": {"supercell_vectors_Å": [[-4.338, -8.677, -6.129], [4.338, -8.677, 6.129], [-8.677, 4.338, 6.129]], "the_16_nearest_atoms_from_the_guest_by_charge_Å": {"+1": [["Sb", 2.36, 0.01, -1.63], ["Sb", -2.36, 0.0, -1.64], ["Sb", 0.01, 2.33, 1.67], ["Sb", 0.01, -2.33, 1.68], ["Al", 2.18, -2.21, -3.07], ["Al", 2.17, 2.23, -3.08], ["Al", -2.18, 2.22, -3.08], ["Al", -2.18, -2.21, -3.09], ["Ga", 0.01, -4.38, 0.01], ["Ga", -0.01, 4.38, 0.01], ["Ga", -4.4, -0.01, 0.05], ["Ga", 4.4, 0.01, 0.07], ["Al", -2.21, -2.16, 3.13], ["Al", -2.21, 2.18, 3.13], ["Al", 2.23, -2.16, 3.14], ["Al", 2.23, 2.18, 3.13]], "0": [["Sb", -0.12, -2.38, 1.69], ["Sb", -0.11, 2.39, 1.68], ["Sb", -2.41, 0.01, -1.67], ["Sb", 2.35, 0.02, -1.76], ["Ga", 4.3, 0.03, 0.02], ["Al", 2.1, -2.18, 3.1], ["Ga", -0.08, -4.36, -0.01], ["Al", 2.11, 2.24, 3.1], ["Al", 2.09, -2.2, -3.13], ["Ga", -0.12, 4.38, -0.01], ["Al", 2.09, 2.24, -3.14], ["Al", -2.3, -2.19, -3.11], ["Al", -2.3, 2.21, -3.11], ["Al", -2.33, -2.17, 3.11], ["Al", -2.33, 2.21, 3.1], ["Ga", -4.47, -0.01, -0.04]]}}}, "notes": {"on all the methods": ["Charges from +1 to −1 were calculated, in a supercell of 48 atoms whose images lie 11.5 Å apart. There, at one mean-value k-point, away from Γ, VASP relaxed 35 defect structures with PBEsol, and then, with r²SCAN+rVV10, the best at each charge that the defect held. A relaxation stops, often at its first step in the second functional, once it is predicted to gain under 4 meV more in the first or 8 meV in the second (16 after its first step), and that gain is counted. One that runs out of steps may have up to 50 meV left. The size correction (after Kumagai and Oba) uses a static permittivity of 13.6. Of the structures in PBEsol, 20 began from random distortions, at charges of +1, 0 and −1. Where PBEsol left other forms near the best there, the lowest few were relaxed in r²SCAN+rVV10 too. Last, three in PBEsol began from the best structure of a nearby charge. That stage found no clearly lower state that is counted.", "With r²SCAN+rVV10, VASP also ran the states that are stable or nearly so in a larger supercell, of 96 atoms whose images lie 15.0 Å apart, but at a charge of 0, a carrier that was held in the first cell didn't stay localised there by our test, which can be too strict. So they all keep the first cell's energies, of which that state's is less sure than usual.", "Spin–orbit coupling is left out, and could move a level in the 6p shell of Pb by half an eV or more, though hardly one in its 6s shell.", "Only the nearest neighbours are listed, so longer bonds may be left out.", "Every value leaves out spin–orbit coupling, which in r²SCAN+rVV10 narrows the host's gap by 0.21 eV (28%).", "The host was relaxed with its symmetry kept. On a coarser k-mesh that both codes took, VASP's gap with the supercell's PAW files differs from our DFT code's in HSE06 by +0.032 eV (+2.9%), and in DD-RSH-CAM by +0.132 eV (+11.2%). The conduction-band bottom is set by our DFT code's gap, so depths below it from VASP's cells would change by as much against VASP's own.", "DD-RSH-CAM's share of exact exchange comes from the electronic permittivity in r²SCAN, and wasn't made self-consistent. Fitted to the screening in the random-phase approximation on r²SCAN's bands, its inverse range is 1.15 Å⁻¹.", "The search can still miss a lower structure. In 91 settled defects of a random sample, twelve further random starting structures at each charge that they held lowered the least energy at some Fermi level by over 0.1 eV in 11, in r²SCAN's first supercell. The median of those falls was 0.4 eV (17% of the gap), and the largest 1.9 eV. Counting unstable charges too, 27 of 424 states fell by over 0.1 eV. This record's values include no such further random structures.", "These energies are the first supercell's alone, at one k-point. ", "To scale any error here, 0.1 eV is 9.1% of this crystal's gap in HSE06. The tests and other runs of ours that the methods' notes cite mostly used earlier builds of the programs."], "on r²SCAN+rVV10": ["Aligned by the mean electrostatic potential, HSE06's valence-band top lies 0.23 eV below r²SCAN+rVV10's, and its conduction-band bottom 0.13 eV above r²SCAN+rVV10's, whose gap is 0.73 eV with the supercell's settings. Unless it is said below, a deep level stays put while those edges move, so its depth changes by that edge's shift.", "No negative state was found to be stable in the gap (though the crossing (0/−1) lies only 0.06 eV inside the conduction band).", "At a charge of +1, it has 4 Sb at 2.87 Å, where Ga had 4 Sb at 2.65 Å. At a charge of 0, with one unpaired electron and 76% of the atoms' spin on four Sb and one Pb, it has 4 Sb at 2.93 Å, where Ga had 4 Sb at 2.65 Å.", "At a charge of −1 it or the atoms near it can rearrange, but the best such structure that was found misses being stable by 0.06 eV where it comes nearest: it has 4 Sb at 2.98 to 3.21 Å, where Ga had 4 Sb at 2.65 Å, and lies 0.6 Å off the site, and one Sb atom has moved 1.1 Å away from the defect's site.", "These energies put the crystal 4 meV per atom above its competing phases of other formulas, which is within the functional's error, so it is taken as level with them, which narrows the chemical potentials' range or fixes them.", "The following capture's numbers are only for information, and aren't settled, since a carrier didn't stay localised in the larger supercell. At a charge of 0 the defect can capture a hole from the valence-band top, which frees 0.87 eV. The atoms then move, by 2.9 amu^½ Å in mass-weighted distance, and give 0.12 eV to phonons, so the emission peaks at 0.75 eV. By the forces that set off that motion, the phonons' mean energy is 21 meV, and so the Huang–Rhys factor is 5.7. That makes the band 0.12 eV wide at half its height in the cold, and 0.19 eV at 300 K. The two states' parabolas cross 1.2 eV up, which is the classical barrier to capture without light. Any error in HSE06's gap passes into these energies.", "These further numbers aren't settled. At a charge of 0 the search for a trapped electron found one that is bound by 0.23 eV, but only 22% of it lies on its leading atom. The distortion that traps the electron costs 0.12 eV, so that its light would peak at 0.74 eV.", "The chemical potentials rest on energies at 0 K in r²SCAN+rVV10, by our DFT code, of the elements, the host and any competing phases, each relaxed within its symmetry and searched for lower magnetic states in small cells. Those phases were picked from lists of known and predicted crystals by earlier calculations and learned potentials' estimates, so one may have been missed. Unmeasured cells that seem to be only the host with a little of the guest weren't counted.", "The potentials depend on a compound of which our lists have no measured structure. If it isn't really so stable, the defect would usually cost less."], "on HSE06": ["Our DFT code then relaxed the perfect cell and three of the defect's structures in HSE06, on the same lattice but without dispersion forces. The perfect cell's atoms moved by up to 0.01 Å, which gained 0.00 eV, and the defect's structures were given the same moves beforehand. The valence-band top and the gap of 1.09 eV are HSE06's by our DFT code for the crystal's own cell, whose atoms were relaxed likewise, but on a k-mesh and with its symmetry kept. That hardly changed the gap.", "At each structure's end our DFT code searched for a lower electronic state, with the net spin free. The atoms were held in that search, so it can miss a state that is lower only once they have moved. For the states that count it found none more than 0.03 eV lower.", "As the Fermi level rises through the gap, the defect's charge goes from +1 to 0. (+1/0) lies 0.90 eV above the valence-band top and 0.20 eV below the conduction-band bottom. No negative state was found to be stable in the gap (though the crossing (0/−1) lies only 0.05 eV inside the conduction band).", "Counting from the valence-band top, the study from r²SCAN+rVV10's energies, in the same gap, has (+1/0) at 0.87 eV.", "At a charge of +1, it has 4 Sb at 2.85 Å, where Ga had 4 Sb at 2.65 Å. At a charge of 0, with one unpaired electron and 61% of the atoms' spin on four Sb and one Pb, it has 4 Sb at 2.93 Å, where Ga had 4 Sb at 2.65 Å.", "At a charge of −1 it can rearrange, but the best such structure that was found misses being stable by 0.05 eV where it comes nearest: it has 4 Sb at 2.97 to 3.20 Å, where Ga had 4 Sb at 2.65 Å, and lies 0.6 Å off the site, and one Sb atom has moved 1.1 Å away from the defect's site.", "The defect's own relaxation in HSE06 gained 0.01 eV at +1, 0.00 eV at 0 and 0.01 eV at −1.", "At a charge of 0 the defect can capture a hole from the valence-band top, which frees 0.90 eV. The atoms then move, by 3.1 amu^½ Å in mass-weighted distance, and give 0.14 eV to phonons, so the emission peaks at 0.75 eV. By the forces that set off that motion, the phonons' mean energy is 20 meV, and so the Huang–Rhys factor is 7.3. That makes the band 0.13 eV wide at half its height in the cold, and 0.21 eV at 300 K. The two states' parabolas cross 0.98 eV up, which is the classical barrier to capture without light. Any error in HSE06's gap passes into these energies. Stiff modes rule the phonons' mean energy, so the Huang–Rhys factor is a lower bound. This hybrid's light, as it's calculated here, wasn't checked against measurement. In r²SCAN+rVV10 a carrier at a charge of 0 didn't stay localised in the larger supercell. The hybrid wasn't run there, so the first cell's small size may be what holds its own, and this capture's numbers are less sure. This capture's relaxation rests on one k-point in the first supercell, and has no usable check on more. "], "on DD-RSH-CAM": ["Our DFT code then relaxed the perfect cell and three of the defect's structures in DD-RSH-CAM, on the same lattice but without dispersion forces. The perfect cell's atoms moved by up to 0.02 Å, which gained 0.02 eV, and the defect's structures were given the same moves beforehand. The valence-band top and the gap of 1.16 eV are DD-RSH-CAM's by our DFT code for the crystal's own cell, whose atoms were relaxed likewise, but on a k-mesh and with its symmetry kept. That narrowed the gap by 0.01 eV. DD-RSH-CAM's share of exact exchange falls from 100% at short range to 8% at long range, which is the inverse of the crystal's electronic permittivity, and is half way between at 0.4 Å.", "At each structure's end our DFT code searched for a lower electronic state, with the net spin free. The atoms were held in that search, so it can miss a state that is lower only once they have moved. For the states that count it found none more than 0.03 eV lower.", "As the Fermi level rises through the gap, the defect's charge goes from +1 to 0, then −1. (+1/0) lies 0.92 eV above the valence-band top and 0.24 eV below the conduction-band bottom. (0/−1) lies 1.11 eV above the valence-band top and 0.05 eV below the conduction-band bottom.", "Counting from the valence-band top, the study from r²SCAN+rVV10's energies, in HSE06's gap of 1.1 eV, has (+1/0) at 0.87 eV. That puts (+1/0) 0.22 eV below HSE06's conduction-band bottom.", "At a charge of +1, it has 4 Sb at 2.85 Å, where Ga had 4 Sb at 2.66 Å. At a charge of 0, with one unpaired electron and 59% of the atoms' spin on four Sb and one Pb, it has 4 Sb at 2.91 Å, where Ga had 4 Sb at 2.66 Å. At a charge of −1, it has 4 Sb at 2.97 to 3.18 Å, where Ga had 4 Sb at 2.66 Å, and lies 0.6 Å off the site, and one Sb atom has moved 1.1 Å away from the defect's site.", "The defect's own relaxation in DD-RSH-CAM gained 0.01 eV at +1, 0.01 eV at 0 and 0.01 eV at −1.", "At a charge of 0 the defect can capture a hole from the valence-band top, which frees 0.92 eV. The atoms then move, by 2.8 amu^½ Å in mass-weighted distance, and give 0.11 eV to phonons, so the emission peaks at 0.81 eV. By the forces that set off that motion, the phonons' mean energy is 22 meV, and so the Huang–Rhys factor is 5.2. That makes the band 0.12 eV wide at half its height in the cold, and 0.19 eV at 300 K. The two states' parabolas cross 1.4 eV up, which is the classical barrier to capture without light. Any error in DD-RSH-CAM's gap passes into these energies. Stiff modes rule the phonons' mean energy, so the Huang–Rhys factor is a lower bound. This hybrid's light, as it's calculated here, wasn't checked against measurement. In r²SCAN+rVV10 a carrier at a charge of 0 didn't stay localised in the larger supercell. The hybrid wasn't run there, so the first cell's small size may be what holds its own, and this capture's numbers are less sure. This capture's relaxation rests on one k-point in the first supercell, and has no usable check on more. ", "The charge 0 is stable by only 0.10 eV, which is within this method's error, so it may not be stable at all. The level (0/−1) lies so near the conduction-band bottom that the charge −1 may not be stable."]}, "run_times": ["HSE06 single point, with a search for lower states, in our DFT code, 2 runs (48 atoms): 128 to 163 s each on 8 vCPUs (AMD EPYC, Intel Xeon).", "HSE06 relaxation, with a search for lower states, in our DFT code, 4 runs (48 atoms): 73 to 286 s each on 8 vCPUs (AMD EPYC).", "HSE06 band edges of the host in our DFT code (4 atoms): 7 s on 16 vCPUs (AMD EPYC).", "HSE06 relaxation of the host's own cell in our DFT code (4 atoms): 20 s on 8 vCPUs (Intel Xeon).", "HSE06 band edges of the host in our DFT code (4 atoms): 28 s on 8 vCPUs (Intel Xeon).", "DD-RSH-CAM single point, with a search for lower states, in our DFT code, 2 runs (48 atoms): 149 to 270 s each on 8 vCPUs (AMD EPYC, Intel Xeon).", "DD-RSH-CAM relaxation, with a search for lower states, in our DFT code, 4 runs (48 atoms): 109 to 665 s each on 8 vCPUs (AMD EPYC, Intel Xeon).", "DD-RSH-CAM band edges of the host in our DFT code (4 atoms): 7 s on 16 vCPUs (AMD EPYC).", "DD-RSH-CAM relaxation of the host's own cell in our DFT code (4 atoms): 11 s on 8 vCPUs (AMD EPYC).", "DD-RSH-CAM band edges of the host in our DFT code (4 atoms): 43 s on 8 vCPUs (Intel Xeon).", "HSE06 single point of a reference in our DFT code, 2 runs (1 to 4 atoms): 15 to 23 s each on 8 vCPUs (AMD EPYC).", "r²SCAN+rVV10 single point, with a search for lower states, in our DFT code, 3 runs (48 atoms): 42 to 89 s each on 8 vCPUs (AMD EPYC).", "r²SCAN+rVV10 single point of a reference in our DFT code, 2 runs (1 to 4 atoms): 3 to 6 s each on 8 vCPUs (AMD EPYC).", "G₀W₀ of the host in our DFT code (4 atoms): 18 s on 16 vCPUs (Intel Xeon).", "G₀W₀ of a doped supercell in our DFT code (48 atoms): 60 s on 16 vCPUs (AMD EPYC)."]}